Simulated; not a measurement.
{"formula": "Co14NiIr", "space_group": "P4/mmm", "property": "Mössbauer parameters", "of": {"nucleus": "193Ir"}, "method": {"name": "r²SCAN", "program": "dft", "known_error": "These runs use the DFT code's usual PAW data, as the ground state did."}, "notes": ["The hyperfine field rests on the calculated magnetic order, leaves out its orbital and dipolar parts, which can be as large, and isn't given as a value. It has hardly been tested at this nucleus, and may be several times off.", "Spin–orbit coupling is left out, which can move the gradients at and beside Ir. In our tests it moved some heavy elements' by next to nothing, and Bi's in Bi₂Se₃ by over half.", "The gradients are those of the magnetic state, whose order, uneven filling of the orbitals or slight distortion can give a site a gradient or an asymmetry that the structure's symmetry forbids.", "The remaining notes are on the crystal's structure and ground state.", "r²SCAN puts the magnetic metals Cr, Fe and Co too low in energy beside many of their compounds, so one that has been made can seem unstable, most of all where that element is among its competing phases.", "The magnetic orders were compared without spin–orbit coupling, which is strong on Ir, and can change which is lowest.", "r²SCAN can give a metal moments that are too large, or that the real one lacks, and can choose the wrong order."], "caution": "Some of these results are doubtful; see the notes after them.", "structure": {"cell": {"a": 5.011, "c": 7.089}, "sites": [["Co", "1a", 0, 0, 0], ["Co", "1c", 0.5, 0.5, 0], ["Co", "2e", 0, 0.5, 0.5], ["Co", "2f", 0, 0.5, 0], ["Co", "8r", 0.2464, 0.2464, 0.2447], ["Ni", "1b", 0, 0, 0.5], ["Ir", "1d", 0.5, 0.5, 0.5]], "relaxed_in": "r²SCAN", "starting_structure": "a calculated one from the Alexandria database"}, "values": {"sites": {"Ir": {"isomer_shift_mm_per_s": 1.1, "quadrupole_splitting_mm_per_s": 0.14, "contact_hyperfine_field_T": null}}}, "ground_state": {"method": "r²SCAN", "program": "dft", "energy_above_hull_meV_per_atom": 16, "magnetic_order": "ferromagnetic"}, "notes_on_the_results": {"notes": ["The parameters are for atoms at rest. Velocities are for the γ ray of 73 keV. The splitting has the sign of eQVzz, for the ground level's tabulated quadrupole moment Q of +751 mb (Stone, IAEA, INDC(NDS)-0833, 2021).", "At Ir, a coarser mesh of k-points changes the quadrupole splitting by 0.05 mm/s.", "So its gradient, in 10²¹ V/m², isn't given as a value: Vzz = +0.94 along c and η = 0.", "At Ir the calculation gives a contact hyperfine field of −88.5 T, counted as positive along the crystal's net spin moment.", "By Löwdin's projections in the DFT code, Ir's d orbitals hold 8.17 electrons, and dxy + dx²−y² − (dxz + dyz)/2 − dz² is −0.03, with z along the axis of Vzz. These counts move charge from anions to cations, so they compare only between sites with like neighbours, and to about 0.03 electron. A positive imbalance makes Vzz more positive, but uneven p orbitals, which aren't counted, often outweigh it.", "The isomer shift is against Ir metal, from the density at the nucleus by a straight line that is fitted to the measured shifts of 7 sites. So few sites make the known error itself unsure, and five of them are complex ions, which we calculated in salts of our own choice."]}, "run_times": {"this_property": ["r²SCAN single point with electric field gradients (16 atoms, 1,134 k-points, spin-polarised): 4.5 min on 16 vCPUs (Intel Xeon).", "r²SCAN single point with electric field gradients on a coarser k-mesh as a check (16 atoms, 490 k-points, spin-polarised): 5.2 min on 4 vCPUs (Intel Xeon).", "r²SCAN single point (16 atoms, 1,210 k-points, spin-polarised): 3.7 min on 16 vCPUs (Intel Xeon).", "Together these used 2.5 vCPU-hours."]}}